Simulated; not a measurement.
{"formula": "C10H2F4O2S", "space_group": "P-1", "property": "band gap", "method": {"name": "HSE06, without phonons or spin–orbit coupling, but for the values that name the coupling", "program": "dft", "known_error": "In our tests on crystals of molecules or rare-gas atoms, HSE06's gap was 2 to 4.6 eV narrower than our G₀W₀'s and 3.8 narrower than one measured band gap, though 0.3 above one edge of absorption."}, "notes": ["HSE06's band edges were sought on its k-mesh, at points where the ground state's bands lie at or near their edges, and where its own levels pointed to a narrower gap. So a place that symmetry doesn't fix is usually taken from those bands, and is only rough.", "Coordinates of k are in the reciprocal axes of the conventional cell."], "values": {"band_gap_eV": 4.15, "gap_type": "indirect", "valence_top_at": "zone-boundary point k = (0.5, −0.5, 0)", "conduction_bottom_at": "zone-boundary point k = (0, 0, 0.5)", "least_direct_gap_eV": 4.28, "least_direct_gap_at": "near k = (−0.04, 0.21, 0.21)", "band_gap_with_spin_orbit_eV": 4.15}, "structure": {"cell": {"a": 5.594, "b": 8.074, "c": 10.573, "alpha": 106.84, "beta": 99.61, "gamma": 103.73}, "sites": [["C", "2i", 0.0993, 0.3851, 0.0763], ["C", "2i", 0.1176, 0.5929, 0.2969], ["C", "2i", 0.1173, 0.3059, 0.5042], ["C", "2i", 0.1267, 0.5093, 0.7104], ["C", "2i", 0.132, 0.7956, 0.504], ["C", "2i", 0.1433, 0.7165, 0.9311], ["C", "2i", 0.2097, 0.2305, 0.3978], ["C", "2i", 0.2304, 0.9477, 0.6173], ["C", "2i", 0.2265, 0.5394, 0.1893], ["C", "2i", 0.2543, 0.6626, 0.8245], ["H", "2i", 0.3919, 0.2806, 0.3791], ["H", "2i", 0.4132, 0.0489, 0.6466], ["O", "2i", 0.2483, 0.4671, 0.6088], ["O", "2i", 0.2592, 0.7437, 0.4061], ["S", "2i", -0.013, 0.0343, 0.2866], ["F", "2i", 0.21, 0.3371, 0.9751], ["F", "2i", 0.2687, 0.8648, 0.039], ["F", "2i", 0.4579, 0.6388, 0.1937], ["F", "2i", 0.4872, 0.7613, 0.8311]], "relaxed_in": "r²SCAN+rVV10", "starting_structure": "a measured one from the Crystallography Open Database"}, "ground_state": {"method": "r²SCAN+rVV10", "program": "dft", "energy_above_hull_meV_per_atom": 395, "band_gap_eV": 3.19, "magnetic_order": "none"}, "notes_on_the_results": {"notes": ["Spin–orbit coupling doesn't change the gap in r²SCAN on this structure, and so is taken not to change HSE06's."]}, "run_times": {"this_property": ["HSE06 single point with band energies (38 atoms, 18 k-points, bands at 9 k-points): 28 s on 16 vCPUs (AMD EPYC).", "r²SCAN single point, 2 runs (38 atoms): 6 s (24 k-points) and 10 s (120 k-points) on 16 vCPUs.", "r²SCAN single point with band energies, 3 runs (38 atoms, 24 k-points): from 7 s (bands at 15 k-points) to 41 s (bands at 115 k-points) on 16 vCPUs, summing to 69 s.", "r²SCAN+SOC single point with band energies (38 atoms, 24 k-points, with a search for the band edges over many further k-points): 19 s on 16 vCPUs (AMD EPYC).", "Together these used 35 vCPU-minutes.", "Of these, the runs added for a study of the band edges with spin–orbit coupling (methods run: r²SCAN, r²SCAN+SOC) used 28 vCPU-minutes.", "A calculation may also rest on runs that weren't added for it."]}}